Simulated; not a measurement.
{"formula": "Y2S3", "space_group": "P2_1/m", "property": "phonon spectrum", "method": {"name": "harmonic phonons by finite displacements in r²SCAN", "program": "The DFT code for the forces and phonopy 4.13 for the interpolation, with our own scripts for the force constants and sums", "known_error": "In our tests of r²SCAN on insulators without moments, the highest optical frequency at Γ, without any longitudinal shift, was typically 1.3% from the measured one (91 crystals) and the entropy at 298 K 1.2% (62), with nine in ten within about 6 and 4%, but one soft polar mode was 30% too low."}, "notes": ["The force constants are from frozen waves at 8 distinct wavevectors, on a superlattice that is at least 8 Å across.", "The LO–TO splitting is from Born charges and ε∞ found by perturbation theory with r²SCAN.", "The optical frequencies at Γ are without the shift of the longitudinal modes.", "On a superlattice under 10 Å across the displacements may be off by 5% or more, since it has few of the long waves on which they rest.", "The sums over the modes are given whether or not the crystal survives to each temperature, and leave out anharmonicity and thermal expansion.", "An instability between the calculated wavevectors could be missed, as could a weak one to a uniform strain.", "The Debye temperature is that of a Debye spectrum with the same mean frequency, and can lie far from the usual one, which rests on the sound waves.", "The dispersion's lines are in the reciprocal axes of the conventional cell, and run from Γ up to the wave that doubles the primitive cell. A point with * is interpolated, which is least sure for the lowest branches, and can make a real mode imaginary. At ζ = 0 the longitudinal modes have their shift for that direction. On a superlattice under 10 Å across, a low mode with * can be off by half or more, as one was in our test of HfVGe.", "Wavevectors q are in the reciprocal axes of the conventional cell.", "The remaining notes are on the crystal's structure and ground state.", "A real form can lie above another if it is made at high pressure or temperature. DFT can also misrank two forms, as r²SCAN puts rutile above anatase, and hcp Co above bcc.", "The gap in r²SCAN is typically 20 to 30% too narrow, by our tests."], "caution": "The crystal's structure or ground state is in some doubt; see the notes after the results.", "structure": {"cell": {"a": 10.201, "b": 4.033, "c": 17.646, "beta": 98.63}, "sites": [["Y", "2e", 0.013, 0.25, 0.101], ["Y", "2e", 0.3112, 0.25, 0.4798], ["Y", "2e", 0.3126, 0.25, 0.7796], ["Y", "2e", 0.3757, 0.25, 0.0699], ["Y", "2e", 0.6702, 0.25, 0.7185], ["Y", "2e", 0.9513, 0.25, 0.3852], ["S", "2e", 0.1323, 0.25, 0.9687], ["S", "2e", 0.1816, 0.25, 0.3184], ["S", "2e", 0.2306, 0.25, 0.6273], ["S", "2e", 0.4484, 0.25, 0.9248], ["S", "2e", 0.4928, 0.25, 0.2319], ["S", "2e", 0.5491, 0.25, 0.5757], ["S", "2e", 0.7897, 0.25, 0.8687], ["S", "2e", 0.8619, 0.25, 0.2177], ["S", "2e", 0.8844, 0.25, 0.5327]], "relaxed_in": "r²SCAN", "starting_structure": "a measured one from the Crystallography Open Database"}, "values": {"has_imaginary_modes": false, "highest_frequency_cm-1": 365, "optical_frequencies_at_gamma_cm-1": [51, 51, 55, 55, 66, 69, 72, 73, 80, 82, 84, 88, 90, 92, 92, 93, 95, 101, 103, 105, 108, 112, 123, 126, 141, 147, 151, 153, 162, 166, 169, 171, 176, 179, 182, 186, 188, 190, 194, 198, 198, 202, 210, 212, 214, 214, 216, 216, 218, 220, 220, 222, 225, 227, 230, 232, 233, 234, 237, 237, 240, 241, 243, 246, 252, 254, 255, 257, 261, 264, 267, 271, 281, 282, 289, 298, 298, 304, 310, 321, 324, 326, 329, 330, 332, 352, 363], "highest_longitudinal_frequency_at_gamma_cm-1": 365, "frequencies_at_zone_boundary_cm-1": {"q = (0, 0, 1/2)": [27, 29, 30, 31, 48, 49, 62, 68, 68, 72, 74, 75, 79, 82, 89, 89, 93, 93, 94, 96, 97, 100, 104, 108, 119, 125, 132, 140, 149, 154, 156, 157, 162, 169, 173, 177, 182, 184, 188, 190, 191, 193, 197, 202, 204, 210, 212, 212, 215, 216, 216, 219, 219, 224, 225, 226, 227, 232, 232, 233, 234, 237, 240, 240, 241, 243, 253, 254, 255, 257, 259, 262, 265, 270, 281, 282, 288, 297, 298, 300, 310, 317, 318, 326, 328, 329, 331, 346, 363, 364], "q = (1/2, 0, 0)": [40, 42, 46, 46, 51, 52, 61, 64, 67, 67, 70, 78, 80, 88, 89, 91, 92, 93, 93, 99, 100, 103, 112, 117, 118, 120, 128, 135, 136, 141, 147, 148, 162, 162, 168, 175, 177, 178, 183, 188, 188, 190, 203, 208, 208, 208, 210, 210, 212, 218, 222, 224, 225, 226, 228, 230, 232, 232, 233, 233, 235, 240, 241, 244, 244, 249, 254, 255, 257, 258, 259, 259, 267, 270, 280, 280, 285, 286, 299, 305, 305, 311, 321, 322, 329, 336, 346, 346, 354, 361], "q = (1/2, 0, 1/2)": [42, 44, 45, 51, 51, 52, 57, 61, 66, 70, 74, 74, 83, 88, 88, 91, 92, 93, 93, 98, 103, 105, 108, 113, 116, 117, 130, 130, 140, 149, 150, 155, 160, 160, 164, 166, 180, 182, 185, 186, 188, 190, 202, 204, 208, 208, 210, 210, 210, 223, 224, 224, 226, 226, 227, 231, 231, 232, 232, 232, 235, 236, 241, 244, 246, 247, 254, 255, 256, 257, 262, 264, 267, 270, 274, 277, 285, 292, 299, 303, 304, 308, 324, 326, 328, 331, 343, 347, 357, 359], "q = (0, 1/2, 1/2)": [76, 76, 80, 80, 91, 91, 98, 98, 100, 100, 103, 103, 105, 105, 110, 110, 119, 119, 121, 121, 126, 126, 134, 134, 142, 142, 157, 157, 164, 164, 166, 166, 170, 170, 180, 180, 180, 180, 186, 186, 194, 194, 199, 199, 205, 205, 207, 207, 216, 216, 221, 221, 226, 226, 235, 235, 237, 237, 242, 242, 244, 244, 245, 245, 251, 251, 253, 253, 259, 259, 265, 265, 272, 272, 278, 278, 284, 284, 293, 293, 295, 295, 301, 301, 309, 309, 316, 316, 337, 337], "q = (1/2, 1/2, 1/2)": [77, 77, 81, 81, 91, 91, 98, 98, 101, 101, 103, 103, 108, 108, 110, 110, 116, 116, 119, 119, 126, 126, 132, 132, 144, 144, 154, 154, 163, 163, 168, 168, 170, 170, 175, 175, 182, 182, 188, 188, 193, 193, 200, 200, 209, 209, 214, 214, 219, 219, 221, 221, 224, 224, 230, 230, 236, 236, 240, 240, 245, 245, 247, 247, 251, 251, 257, 257, 259, 259, 264, 264, 271, 271, 277, 277, 286, 286, 288, 288, 297, 297, 299, 299, 310, 310, 316, 316, 336, 336], "q = (0, 1/2, 0)": [78, 78, 80, 80, 93, 93, 95, 95, 100, 100, 101, 101, 108, 108, 112, 112, 117, 117, 120, 120, 126, 126, 134, 134, 142, 142, 158, 158, 163, 163, 167, 167, 170, 170, 175, 175, 184, 184, 190, 190, 192, 192, 198, 198, 205, 205, 207, 207, 218, 218, 220, 220, 226, 226, 236, 236, 238, 238, 242, 242, 243, 243, 244, 244, 250, 250, 252, 252, 261, 261, 267, 267, 270, 270, 279, 279, 284, 284, 291, 291, 296, 296, 302, 302, 308, 308, 316, 316, 337, 337], "q = (1/2, 1/2, 0)": [78, 78, 80, 80, 91, 91, 98, 98, 101, 101, 103, 103, 106, 106, 111, 111, 118, 118, 118, 118, 126, 126, 132, 132, 143, 143, 153, 153, 162, 162, 168, 168, 171, 171, 177, 177, 182, 182, 187, 187, 192, 192, 200, 200, 208, 208, 214, 214, 219, 219, 222, 222, 223, 223, 229, 229, 236, 236, 240, 240, 245, 245, 246, 246, 252, 252, 255, 255, 260, 260, 269, 269, 272, 272, 273, 273, 285, 285, 290, 290, 295, 295, 300, 300, 310, 310, 316, 316, 336, 336]}, "dispersion_cm-1": {"(ζ, 0, 0)": {"ζ = 0": [0, 0, 0, 51, 51, 55, 55, 66, 69, 73, 73, 80, 82, 84, 88, 90, 92, 93, 93, 95, 101, 104, 105, 108, 112, 123, 126, 141, 147, 151, 154, 162, 166, 169, 171, 178, 179, 182, 186, 188, 190, 194, 198, 201, 202, 210, 212, 214, 214, 216, 216, 220, 220, 222, 225, 227, 230, 230, 233, 234, 237, 237, 240, 241, 243, 245, 253, 254, 255, 255, 257, 261, 264, 270, 279, 282, 289, 295, 298, 303, 310, 314, 321, 326, 329, 330, 331, 352, 358, 363], "ζ = 1/4*": [21, 25, 47, 50, 50, 57, 58, 59, 67, 69, 70, 74, 81, 85, 90, 90, 92, 93, 94, 98, 102, 103, 105, 111, 116, 126, 135, 136, 138, 144, 153, 154, 160, 166, 170, 172, 177, 183, 185, 188, 190, 191, 200, 204, 206, 210, 211, 212, 213, 215, 221, 222, 223, 225, 227, 228, 230, 231, 232, 233, 235, 236, 241, 244, 247, 248, 248, 254, 255, 257, 259, 263, 264, 273, 275, 283, 285, 293, 299, 302, 307, 317, 319, 322, 329, 334, 337, 351, 356, 362], "ζ = 1/2": [40, 42, 46, 46, 51, 52, 61, 64, 67, 67, 70, 78, 80, 88, 89, 91, 92, 93, 93, 99, 100, 103, 112, 117, 118, 120, 128, 135, 136, 141, 147, 148, 162, 162, 168, 175, 177, 178, 183, 188, 188, 190, 203, 208, 208, 208, 210, 210, 212, 218, 222, 224, 225, 226, 228, 230, 232, 232, 233, 233, 235, 240, 241, 244, 244, 249, 254, 255, 257, 258, 259, 259, 267, 270, 280, 280, 285, 286, 299, 305, 305, 311, 321, 322, 329, 336, 346, 346, 354, 361]}, "(0, ζ, 0)": {"ζ = 0": [0, 0, 0, 51, 51, 55, 55, 66, 69, 73, 73, 80, 83, 84, 88, 90, 92, 93, 93, 95, 101, 103, 105, 108, 112, 123, 126, 141, 147, 151, 153, 162, 166, 169, 171, 176, 179, 182, 186, 190, 194, 197, 198, 198, 204, 212, 214, 214, 214, 216, 218, 220, 220, 220, 225, 227, 230, 232, 233, 233, 235, 237, 240, 241, 243, 246, 252, 253, 255, 257, 261, 264, 267, 271, 281, 282, 289, 298, 298, 304, 310, 321, 324, 326, 329, 330, 332, 336, 353, 363], "ζ = 1/4*": [49, 55, 66, 67, 73, 81, 82, 88, 90, 94, 98, 101, 101, 105, 106, 107, 110, 116, 119, 124, 125, 128, 128, 136, 138, 142, 143, 149, 150, 151, 153, 155, 161, 161, 172, 172, 174, 175, 176, 182, 191, 193, 199, 201, 206, 206, 210, 212, 216, 216, 219, 223, 224, 224, 228, 230, 232, 236, 237, 239, 239, 243, 243, 250, 250, 253, 256, 257, 257, 260, 261, 263, 267, 278, 279, 281, 284, 289, 289, 298, 299, 306, 311, 311, 312, 317, 323, 324, 338, 349], "ζ = 1/2": [78, 78, 80, 80, 93, 93, 95, 95, 100, 100, 101, 101, 108, 108, 112, 112, 117, 117, 120, 120, 126, 126, 134, 134, 142, 142, 158, 158, 163, 163, 167, 167, 170, 170, 175, 175, 184, 184, 190, 190, 192, 192, 198, 198, 205, 205, 207, 207, 218, 218, 220, 220, 226, 226, 236, 236, 238, 238, 242, 242, 243, 243, 244, 244, 250, 250, 252, 252, 261, 261, 267, 267, 270, 270, 279, 279, 284, 284, 291, 291, 296, 296, 302, 302, 308, 308, 316, 316, 337, 337]}, "(0, 0, ζ)": {"ζ = 0": [0, 0, 0, 51, 52, 55, 55, 66, 69, 73, 74, 80, 82, 84, 88, 90, 92, 93, 93, 95, 101, 104, 105, 108, 112, 123, 127, 141, 150, 151, 155, 162, 166, 169, 171, 179, 179, 182, 188, 190, 191, 194, 198, 202, 202, 210, 212, 214, 214, 216, 216, 219, 220, 222, 225, 227, 227, 230, 233, 234, 234, 237, 240, 241, 241, 243, 253, 254, 255, 257, 261, 262, 264, 268, 281, 282, 289, 296, 298, 300, 310, 315, 321, 325, 328, 329, 330, 346, 363, 364], "ζ = 1/4*": [14, 15, 25, 42, 42, 60, 61, 67, 69, 71, 73, 79, 81, 84, 89, 89, 89, 93, 93, 96, 100, 101, 106, 108, 119, 121, 129, 141, 150, 152, 156, 160, 164, 170, 172, 176, 182, 183, 188, 190, 190, 195, 196, 202, 203, 210, 212, 213, 215, 216, 216, 219, 219, 223, 225, 226, 227, 231, 232, 233, 234, 237, 240, 241, 241, 243, 253, 254, 255, 257, 260, 262, 264, 269, 281, 282, 289, 297, 298, 300, 310, 316, 320, 325, 328, 329, 331, 346, 363, 364], "ζ = 1/2": [27, 29, 30, 31, 48, 49, 62, 68, 68, 72, 74, 75, 79, 82, 89, 89, 93, 93, 94, 96, 97, 100, 104, 108, 119, 125, 132, 140, 149, 154, 156, 157, 162, 169, 173, 177, 182, 184, 188, 190, 191, 193, 197, 202, 204, 210, 212, 212, 215, 216, 216, 219, 219, 224, 225, 226, 227, 232, 232, 233, 234, 237, 240, 240, 241, 243, 253, 254, 255, 257, 259, 262, 265, 270, 281, 282, 288, 297, 298, 300, 310, 317, 318, 326, 328, 329, 331, 346, 363, 364]}}, "density_of_states": {"bin_width_cm-1": 20, "percent_of_modes": [0, 0, 2, 5, 8, 8, 6, 6, 7, 6, 8, 11, 10, 6, 6, 6, 3, 2, 0]}, "mean_frequency_cm-1": 196, "mean_frequency_by_element_cm-1": {"Y": 144, "S": 231}, "debye_temperature_of_the_mean_frequency_K": 377, "widest_gap_cm-1": 0, "zero_point_energy_meV_per_atom": 36.5, "vibrational_free_energy_meV_per_atom": {"50 K": 36, "100 K": 33, "200 K": 18, "298 K": -9, "600 K": -131, "1000 K": -352}, "vibrational_entropy_J_per_K_mol_atoms": {"50 K": 2.4, "100 K": 8.8, "200 K": 21.1, "298 K": 29.8, "600 K": 46.5, "1000 K": 59.1}, "isochoric_heat_capacity_J_per_K_mol_atoms": {"50 K": 5.4, "100 K": 13.7, "200 K": 20.8, "298 K": 22.9, "600 K": 24.4, "1000 K": 24.8}, "isochoric_specific_heat_at_298_K_J_per_g_K": 0.418, "mean_on_site_force_constant_N_per_m": {"Y": 131, "S": 110}, "rms_displacement_along_one_axis_at_298_K_Å": {"Y": 0.088, "S": 0.09}, "rms_displacement_along_one_axis_at_0_K_Å": {"Y": 0.04, "S": 0.051}, "rms_displacement_by_axis_at_298_K_Å": {"Y": {"a": 0.088, "b": 0.084, "c": 0.092}, "S": {"a": 0.089, "b": 0.089, "c": 0.091}}}, "ground_state": {"method": "r²SCAN", "program": "dft", "energy_above_hull_meV_per_atom": 9, "magnetic_order": "none"}, "notes_on_the_results": {"notes": ["The zone's boundary is listed only where a wave doubles the cell. The softest mode there has 65% of its kinetic energy on Y and 35% on S, and moves the atoms mostly along a.", "The spectrum has no gap wider than 6 cm⁻¹.", "The remaining notes are on the crystal's structure and ground state.", "The crystal lies 9 meV per atom above another structure of this formula, one built by analogy with a form of Tm₂S₃, in space group Ia-3."]}, "run_times": {"this_property": ["r²SCAN single point, 243 runs: from 15 s (30 atoms, 48 k-points) to 99 s (60 atoms, 24 k-points) on 16 vCPUs, summing to 3.0 h.", "r²SCAN DFPT permittivity and Born charges with their ground state (30 atoms, 24 k-points, further k-points of its own for the field's response): 72 s on 16 vCPUs (AMD EPYC).", "phonopy, phonon spectrum and thermal properties from given force constants (30 atoms): 6 s on 4 vCPUs (AMD EPYC).", "phonopy, phonon density of states from given force constants (30 atoms): 3 s on 4 vCPUs (AMD EPYC).", "phonopy, phonon dispersion from given force constants (30 atoms): 2 s on 4 vCPUs (AMD EPYC).", "Together these used 48 vCPU-hours."]}}